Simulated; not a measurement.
{"material": "amorphous La₃₇Sc₂₄Ti₂₃Zr₁₆ oxide", "nominal_atomic_percent": {"La": 13.73, "O": 62.89, "Sc": 8.91, "Ti": 8.53, "Zr": 5.94}, "how_its_cells_were_made": "The learned potential PET-MAD-S 1.6 cooled 6 melts of about 99 atoms (starting temperature 3500 to 4300 K) at 77 to 95 K/ps, with its pressure corrected to DFT's, to 45% of their starting temperature, and then to 300 K in a few ps. VASP, in r²SCAN+rVV10 without spin, then relaxed each glass's atoms and volume at 0 K. Springs kept the hot anions from pairing. So fast a quench leaves more disorder than a real glass has, and the composition may really crystallise or unmix.", "cell": "Number 6 of 6. One cell's values scatter about the glass's.", "atoms_in_the_cell": {"La": 13, "O": 63, "Sc": 9, "Ti": 9, "Zr": 6}, "structure": {"method": "A learned potential's quench, last relaxed in r²SCAN+rVV10 by our DFT code.", "cubic_cell_side_angstrom": 11.016, "positions_angstrom": {"La": [[10.65, 7.21, 0.67], [3.7, 5.51, 8.33], [2.73, 5.63, 2.58], [5.09, 0.14, 8.86], [3.12, 7.93, 10.68], [10.19, 7.05, 5.23], [10.46, 0.55, 5.07], [4.69, 3.28, 0.54], [7.71, 4.02, 8.18], [6.7, 7.56, 2.37], [1.21, 3.73, 10.82], [1.65, 9.02, 7.27], [4.28, 3.53, 5.42]], "O": [[3.09, 1.64, 4.35], [2.71, 7.41, 8.44], [8.77, 2.29, 6.22], [7.17, 5.63, 4.07], [3.39, 5.35, 10.96], [0.21, 2.05, 3.13], [8.9, 2.31, 9.3], [4.49, 1.06, 1.93], [10.32, 7.96, 7.57], [0.6, 5.84, 9.91], [6.49, 1.91, 7.81], [6.11, 1.63, 4.77], [3.9, 1.47, 6.9], [6.57, 4.15, 6.1], [7.23, 8.15, 6.99], [8.23, 10.73, 3.89], [10.0, 2.88, 0.85], [6.17, 5.37, 1.44], [6.99, 3.97, 10.44], [6.14, 6.09, 8.26], [8.71, 8.79, 1.41], [9.95, 10.92, 10.72], [6.76, 0.85, 10.46], [6.65, 2.67, 1.76], [10.29, 4.07, 7.82], [8.74, 5.82, 1.32], [8.41, 0.77, 1.54], [2.5, 0.04, 8.53], [0.8, 5.9, 6.65], [2.46, 3.76, 7.26], [6.37, 10.05, 1.54], [6.69, 7.3, 10.78], [0.52, 5.12, 1.79], [2.62, 3.22, 1.62], [10.81, 10.41, 2.82], [5.46, 10.18, 3.92], [10.42, 4.57, 4.7], [3.91, 10.12, 0.05], [4.83, 4.16, 3.22], [0.61, 2.22, 6.28], [3.43, 9.57, 5.67], [4.45, 8.18, 2.25], [8.59, 5.76, 6.49], [10.73, 10.89, 7.97], [3.61, 2.57, 9.46], [0.91, 2.05, 9.15], [8.29, 8.22, 4.23], [5.12, 8.73, 8.94], [8.42, 3.46, 3.32], [2.93, 10.17, 3.02], [1.34, 0.86, 0.69], [2.56, 7.53, 4.16], [2.08, 4.38, 4.6], [1.05, 9.0, 10.04], [10.55, 7.84, 3.04], [8.78, 5.99, 9.54], [5.64, 7.79, 4.74], [8.43, 10.7, 6.44], [5.89, 10.72, 6.55], [0.36, 9.34, 5.19], [4.49, 5.77, 6.16], [1.71, 7.7, 1.55], [7.87, 9.3, 9.36]], "Sc": [[10.48, 0.9, 1.47], [6.75, 0.77, 2.81], [10.31, 2.05, 7.92], [7.93, 10.27, 0.14], [8.45, 4.1, 5.21], [7.02, 9.46, 5.33], [1.29, 8.92, 3.22], [9.17, 9.57, 7.9], [2.47, 1.43, 2.49]], "Ti": [[6.62, 7.87, 8.87], [7.14, 1.22, 6.34], [7.59, 5.71, 10.98], [0.97, 4.14, 5.96], [9.28, 9.31, 3.03], [2.56, 2.0, 8.09], [6.6, 4.3, 2.83], [4.49, 10.22, 1.71], [4.05, 8.55, 4.15]], "Zr": [[10.49, 5.99, 8.3], [6.42, 6.31, 6.07], [0.83, 10.95, 9.93], [8.06, 2.27, 0.09], [4.29, 0.3, 5.19], [10.34, 3.8, 2.73]]}}, "density": {"method": "The volume that VASP's r²SCAN+rVV10 gave after the learned potential's quench.", "known_error": "It was 4% from the measured density (root mean square) in 45 oxide glasses and dense films.", "g_per_cm3": 5.21}, "thermal_conductivity": {"method": "Calculated by the harmonic theory of Allen and Feldman, in r²SCAN+rVV10 without spin, by our plane-wave PAW DFT code. That relaxed the cell's atoms again at its volume, to 0.003 eV/Å, and found its force constants by perturbation theory, at 500 eV and Γ. They were interpolated to 4×4×4 wavevectors, with the long-ranged forces of the Born charges. A mode's diffusivity sums its couplings to the others by the heat flux, and we gave that sum's delta function a Gaussian's standard deviation of 1.1 meV, which is four spacings of the lower half of the modes. The modes have Bose–Einstein statistics, and the structure is frozen at every temperature. Anharmonicity, the long free paths of sound waves, any electrons' heat and a film's interfaces are left out.", "known_error": "It usually reads low, and it failed its check on films. For about 55 bulk oxide glasses at room temperature, it gave a median 0.8 of the measured value, and 0.65 to 1.1 for eight in ten. About a quarter of those were measured as diffusivities, which we multiplied by our own heat capacities. For 19 oxide and nitride films the median was 0.8 too, but that range was 0.5 to 1.6, and it predicted the changes between one laboratory's films no better than assuming none. In–Zn and In–Ga–Zn oxides read 0.45 to 0.75, and no oxide of Hf or Zr could be checked. Other temperatures are nearly unchecked, and the cold values can be much lower still, as Si₃N₄'s was at 100 K.", "at_300_k_w_per_m_k": 0.887, "along_x_y_and_z_at_300_k_w_per_m_k": [0.86, 0.896, 0.906], "by_temperature_w_per_m_k": {"100 K": 0.429, "150 K": 0.608, "200 K": 0.736, "250 K": 0.825, "300 K": 0.887, "400 K": 0.963, "500 K": 1.0, "600 K": 1.03}}, "dielectric_response": {"method": "Perturbation theory in r²SCAN+rVV10 by our DFT code, on a shifted 2×2×2 mesh, with the ions' part from the harmonic modes at Γ. One soft mode can dominate that part in a cell.", "known_error": "These weren't themselves checked against measurements. In 356 oxide cells both constants were a median 2% above those of a method in VASP, whose static constant erred by about 25% against measured oxides. That one was 1.6 to 1.8 times too high for five of nine films with much La or Zr, and only 0.4 to 0.6 of the four highest measured constants, those of Nb₂O₅, SrTa₂O₆, LaLuO₃ and a bismuth borate.", "electronic_dielectric_constant": 4.55, "static_dielectric_constant": 23.9, "mean_born_charges_e": {"La": 4.28, "O": -2.55, "Sc": 3.81, "Ti": 4.48, "Zr": 5.02}}, "run_times": ["r²SCAN+rVV10 relaxation, perturbation theory with a field and Allen–Feldman sums in our DFT code (100 atoms): 606 s on 16 vCPUs (AMD EPYC)."]}